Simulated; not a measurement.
{"formula": "VFeGe", "space_group": "C2/m", "property": "magnetic ground state among collinear orders", "method": {"name": "r²SCAN", "program": "dft", "known_error": "On metals of V to Ni other than oxides and halides in our tests, it told rightly whether a magnet has a net moment or is an antiferromagnet in 82 of 96, made strong magnets' net moments 14% too large on average, and gave moments to 13 of 22 that have no magnetic order. Its competing phases and elements may have used any of our builds. Put on one zero, their energies agreed within 0.13 meV per atom in nine of ten, but about one magnetic run in fifty ended in another state."}, "notes": ["The moments are spins alone, and a site's is that within a sphere whose radius is about 0.4 of its atom's shortest bond.", "A label such as V2 counts that element's sites, in the structure's order.", "r²SCAN puts the magnetic metals Cr, Fe and Co too low in energy beside many of their compounds, so one that has been made can seem unstable, most of all where that element is among its competing phases.", "Plain r²SCAN's moments in the antiferromagnetic metals that we tested were about right where the measured ones are large, but 1 to 2 μB too high where those are about 2 μB or less. Plain r²SCAN also gives moments, small or large, to many metals that have no magnetic order."], "caution": "Some of these results are doubtful; see the notes after them.", "values": {"magnetic_order": "antiferromagnetic", "kind_of_order_is_decided_in_this_method": true, "net_moment_μB_per_formula_unit": 0.0, "site_moments_μB": {"V2": [0.76, -0.76], "Fe": [2.33, -2.33]}, "list_of_orders": [{"order": "spins opposed in 2/3 of the Fe–Fe pairs at 3.53 Å, 2/3 at 4.15 Å and none at 5.45 Å", "energy_meV_per_magnetic_atom": -85}, {"order": "spins opposed in 2/3 of the Fe–Fe pairs at 3.53 Å, 2/3 at 4.15 Å and 1/3 at 5.45 Å", "energy_meV_per_magnetic_atom": -70}, {"order": "the ground state's order (spins opposed in half of the Fe–Fe pairs at 3.53 Å, 2/3 at 4.15 Å and half at 5.45 Å)", "energy_meV_per_magnetic_atom": -64}, {"order": "spins opposed in all of the Fe–Fe pairs at 3.53 Å, none at 4.15 Å and all at 5.45 Å", "energy_meV_per_magnetic_atom": -49}, {"order": "parallel spins on Fe with V opposed", "energy_meV_per_magnetic_atom": 0}]}, "structure": {"cell": {"a": 7.123, "b": 4.153, "c": 5.243, "beta": 90.82}, "sites": [["V", "2a", 0, 0, 0], ["V", "2c", 0, 0, 0.5], ["Fe", "4i", 0.324, 0, 0.2042], ["Ge", "4i", 0.3385, 0, 0.7252]], "relaxed_in": "r²SCAN", "starting_structure": "a calculated one from the Open Quantum Materials Database"}, "ground_state": {"method": "r²SCAN", "program": "dft", "energy_above_hull_meV_per_atom": 103}, "notes_on_the_results": {"notes": ["By their coarse meshes of k-points, the list's energies can be several meV off.", "The crystal's relaxation began in space group P6_3/mmc with 6 atoms in the primitive cell, and didn't keep that symmetry.", "Another structure of this formula, one built by analogy with a form of VNiGe, in space group Pnma, lies 51 meV per atom below the crystal.", "Spins are parallel out to 2.80 Å, and opposed in all of the Fe–V2 pairs at 2.87 Å and in none of the Fe–Fe pairs at 3.15 Å.", "This is the lowest state found from 14 collinear starts. The list's distances and energies, per magnetic atom, are from rougher runs with fewer k-points, on the structure relaxed from parallel spins. With the two compared states relaxed and with the full k-points, this state lies 138 meV per magnetic atom below the state whose large Fe spins are parallel. The order that is lowest in the list was relaxed too, and ended clearly higher. The list leaves out further states, from −46 up. The atoms that count as magnetic here are half of the V and all of the Fe.", "This order ends lower than in the list, after a relaxation that strains the crystal by up to 1.3% and shifts atoms by up to 0.25 Å."]}}